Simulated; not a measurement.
{"series": "exchange with a surface group, as the reaction changes (crystal: Si₀.₇₅Ge₀.₂₅; face: (001)-2×1; cover of the other sites: Cl; strain: that of growth on Si; at a surface Si atom)", "what_changes": "the reaction", "about": "These values are gathered from the members' own records, and the series may have further members that aren't given here. A pair of members is compared in the methods that have both. The methods disagree on it if two put it in opposite orders, each by more than any stated margin, and it's otherwise too close to tell if one is within that margin. Signs are counted likewise. A percentage is null where the mean size is within the margin. Agreement between methods doesn't show that they're right.", "quantities": [{"quantity": "the barrier from the lowest earlier minimum on the surface to the saddle, in eV", "methods_and_checks": ["Plane-wave PAW DFT on slabs in the DFT code, with no zero-point terms. A learned potential proposed the structures, r²SCAN+rVV10 converged them, and any other method is a single point on those. This sort of step hasn't been checked against measurements. Where 17 of our saddles' energies from the gas were set against experiments, mostly for small molecules on silicon and metals, r²SCAN+rVV10 was off by 0.38 eV on average (70% of their mean size), and too low in 16. On the same structures the error was 0.30 eV (55%) in rev-vdW-DF2, 0.28 eV (51%) in RPBE. RPBE has no dispersion term, so can put a state that dispersion binds, as it does a large adsorbed molecule, far too high. The methods' agreement is therefore also counted without it. A value “on a cluster” is a hybrid's on the slab, corrected to the named method on a cluster that is cut from it, and so isn't independent of that hybrid's."], "members": [{"member": "GeH₄(g) + Cl* → H* + GeH₃Cl(g)", "r²SCAN+rVV10": 1.58, "CCSD(T) on a cluster": 1.73, "HSE06-D3(BJ)": 1.53, "rev-vdW-DF2": 1.46, "RPBE": 2.04, "ωB97M-V": 1.63}, {"member": "H₂(g) + Cl* → H* + HCl(g)", "r²SCAN+rVV10": 1.98, "CCSD(T) on a cluster": 2.18, "HSE06-D3(BJ)": 1.99, "rev-vdW-DF2": 1.94, "RPBE": 2.32, "ωB97M-V": 2.1}, {"member": "SiH₄(g) + Cl* → H* + SiH₃Cl(g)", "note": "Its own record lists a doubt.", "r²SCAN+rVV10": 1.53, "CCSD(T) on a cluster": 1.7, "HSE06-D3(BJ)": 1.5, "rev-vdW-DF2": 1.46, "RPBE": 2.02, "ωB97M-V": 1.63}], "agreement": {"margin": 0.03, "all methods but CCSD(T) on a cluster and RPBE": {"on_each_member's_sign": {"agree": 3, "disagree": 0}, "on_each_pair's_order": {"agree": 2, "disagree": 0, "too_close_to_tell": 1}}, "all methods": {"on_each_member's_sign": {"agree": 3, "disagree": 0}, "on_each_pair's_order": {"agree": 2, "disagree": 0, "too_close_to_tell": 1}}, "HSE06-D3(BJ) against r²SCAN+rVV10": {"on_each_member's_sign": {"agree": 3, "disagree": 0}, "on_each_pair's_order": {"agree": 2, "disagree": 0, "too_close_to_tell": 1}, "mean_difference": -0.0233, "mean_absolute_difference_as_percent_of_the_mean_size": 1.8, "mean_absolute_difference_in_changes_between_members_as_percent_of_their_mean_size": 13.3}, "rev-vdW-DF2 against r²SCAN+rVV10": {"on_each_member's_sign": {"agree": 3, "disagree": 0}, "on_each_pair's_order": {"agree": 2, "disagree": 0, "too_close_to_tell": 1}, "mean_difference": -0.0767, "mean_absolute_difference_as_percent_of_the_mean_size": 4.5, "mean_absolute_difference_in_changes_between_members_as_percent_of_their_mean_size": 17.8}, "ωB97M-V against r²SCAN+rVV10": {"on_each_member's_sign": {"agree": 3, "disagree": 0}, "on_each_pair's_order": {"agree": 2, "disagree": 0, "too_close_to_tell": 1}, "mean_difference": 0.09, "mean_absolute_difference_as_percent_of_the_mean_size": 5.3, "mean_absolute_difference_in_changes_between_members_as_percent_of_their_mean_size": 15.6}, "CCSD(T) on a cluster against r²SCAN+rVV10": {"on_each_member's_sign": {"agree": 3, "disagree": 0}, "on_each_pair's_order": {"agree": 2, "disagree": 0, "too_close_to_tell": 1}, "mean_difference": 0.173, "mean_absolute_difference_as_percent_of_the_mean_size": 10.2, "mean_absolute_difference_in_changes_between_members_as_percent_of_their_mean_size": 11.1}, "RPBE against r²SCAN+rVV10": {"on_each_member's_sign": {"agree": 3, "disagree": 0}, "on_each_pair's_order": {"agree": 2, "disagree": 0, "too_close_to_tell": 1}, "mean_difference": 0.43, "mean_absolute_difference_as_percent_of_the_mean_size": 25.3, "mean_absolute_difference_in_changes_between_members_as_percent_of_their_mean_size": 33.3}}}, {"quantity": "the largest rise on the whole way from the reactants to the products, any desorption included, in eV", "methods_and_checks": ["Plane-wave PAW DFT on slabs in the DFT code, with no zero-point terms. A learned potential proposed the structures, r²SCAN+rVV10 converged them, and any other method is a single point on those. This sort of step hasn't been checked against measurements. Where 17 of our saddles' energies from the gas were set against experiments, mostly for small molecules on silicon and metals, r²SCAN+rVV10 was off by 0.38 eV on average (70% of their mean size), and too low in 16. On the same structures the error was 0.30 eV (55%) in rev-vdW-DF2, 0.28 eV (51%) in RPBE. RPBE has no dispersion term, so can put a state that dispersion binds, as it does a large adsorbed molecule, far too high. The methods' agreement is therefore also counted without it. A value “on a cluster” is a hybrid's on the slab, corrected to the named method on a cluster that is cut from it, and so isn't independent of that hybrid's."], "members": [{"member": "GeH₄(g) + Cl* → H* + GeH₃Cl(g)", "r²SCAN+rVV10": 1.58, "CCSD(T) on a cluster": 1.73, "HSE06-D3(BJ)": 1.53, "rev-vdW-DF2": 1.46, "RPBE": 2.15, "ωB97M-V": 1.63}, {"member": "H₂(g) + Cl* → H* + HCl(g)", "r²SCAN+rVV10": 1.98, "CCSD(T) on a cluster": 2.18, "HSE06-D3(BJ)": 1.99, "rev-vdW-DF2": 1.94, "RPBE": 2.32, "ωB97M-V": 2.1}, {"member": "SiH₄(g) + Cl* → H* + SiH₃Cl(g)", "note": "Its own record lists a doubt.", "r²SCAN+rVV10": 1.53, "CCSD(T) on a cluster": 1.7, "HSE06-D3(BJ)": 1.5, "rev-vdW-DF2": 1.46, "RPBE": 2.09, "ωB97M-V": 1.63}], "agreement": {"margin": 0.03, "all methods but CCSD(T) on a cluster and RPBE": {"on_each_member's_sign": {"agree": 3, "disagree": 0}, "on_each_pair's_order": {"agree": 2, "disagree": 0, "too_close_to_tell": 1}}, "all methods": {"on_each_member's_sign": {"agree": 3, "disagree": 0}, "on_each_pair's_order": {"agree": 2, "disagree": 0, "too_close_to_tell": 1}}, "HSE06-D3(BJ) against r²SCAN+rVV10": {"on_each_member's_sign": {"agree": 3, "disagree": 0}, "on_each_pair's_order": {"agree": 2, "disagree": 0, "too_close_to_tell": 1}, "mean_difference": -0.0233, "mean_absolute_difference_as_percent_of_the_mean_size": 1.8, "mean_absolute_difference_in_changes_between_members_as_percent_of_their_mean_size": 13.3}, "rev-vdW-DF2 against r²SCAN+rVV10": {"on_each_member's_sign": {"agree": 3, "disagree": 0}, "on_each_pair's_order": {"agree": 2, "disagree": 0, "too_close_to_tell": 1}, "mean_difference": -0.0767, "mean_absolute_difference_as_percent_of_the_mean_size": 4.5, "mean_absolute_difference_in_changes_between_members_as_percent_of_their_mean_size": 17.8}, "ωB97M-V against r²SCAN+rVV10": {"on_each_member's_sign": {"agree": 3, "disagree": 0}, "on_each_pair's_order": {"agree": 2, "disagree": 0, "too_close_to_tell": 1}, "mean_difference": 0.09, "mean_absolute_difference_as_percent_of_the_mean_size": 5.3, "mean_absolute_difference_in_changes_between_members_as_percent_of_their_mean_size": 15.6}, "CCSD(T) on a cluster against r²SCAN+rVV10": {"on_each_member's_sign": {"agree": 3, "disagree": 0}, "on_each_pair's_order": {"agree": 2, "disagree": 0, "too_close_to_tell": 1}, "mean_difference": 0.173, "mean_absolute_difference_as_percent_of_the_mean_size": 10.2, "mean_absolute_difference_in_changes_between_members_as_percent_of_their_mean_size": 11.1}, "RPBE against r²SCAN+rVV10": {"on_each_member's_sign": {"agree": 3, "disagree": 0}, "on_each_pair's_order": {"agree": 3, "disagree": 0}, "mean_difference": 0.49, "mean_absolute_difference_as_percent_of_the_mean_size": 28.9, "mean_absolute_difference_in_changes_between_members_as_percent_of_their_mean_size": 51.1}}}, {"quantity": "the saddle's energy from the gas, in eV", "methods_and_checks": ["Plane-wave PAW DFT on slabs in the DFT code, with no zero-point terms. A learned potential proposed the structures, r²SCAN+rVV10 converged them, and any other method is a single point on those. This sort of step hasn't been checked against measurements. Where 17 of our saddles' energies from the gas were set against experiments, mostly for small molecules on silicon and metals, r²SCAN+rVV10 was off by 0.38 eV on average (70% of their mean size), and too low in 16. On the same structures the error was 0.30 eV (55%) in rev-vdW-DF2, 0.28 eV (51%) in RPBE. RPBE has no dispersion term, so can put a state that dispersion binds, as it does a large adsorbed molecule, far too high. The methods' agreement is therefore also counted without it. A value “on a cluster” is a hybrid's on the slab, corrected to the named method on a cluster that is cut from it, and so isn't independent of that hybrid's."], "members": [{"member": "GeH₄(g) + Cl* → H* + GeH₃Cl(g)", "r²SCAN+rVV10": 1.47, "CCSD(T) on a cluster": 1.59, "HSE06-D3(BJ)": 1.37, "rev-vdW-DF2": 1.35, "RPBE": 2.15, "ωB97M-V": 1.49}, {"member": "H₂(g) + Cl* → H* + HCl(g)", "r²SCAN+rVV10": 1.95, "CCSD(T) on a cluster": 2.14, "HSE06-D3(BJ)": 1.94, "rev-vdW-DF2": 1.9, "RPBE": 2.33, "ωB97M-V": 2.06}, {"member": "SiH₄(g) + Cl* → H* + SiH₃Cl(g)", "note": "Its own record lists a doubt.", "r²SCAN+rVV10": 1.41, "CCSD(T) on a cluster": 1.55, "HSE06-D3(BJ)": 1.33, "rev-vdW-DF2": 1.34, "RPBE": 2.09, "ωB97M-V": 1.48}], "agreement": {"margin": 0.03, "all methods but CCSD(T) on a cluster and RPBE": {"on_each_member's_sign": {"agree": 3, "disagree": 0}, "on_each_pair's_order": {"agree": 2, "disagree": 0, "too_close_to_tell": 1}}, "all methods": {"on_each_member's_sign": {"agree": 3, "disagree": 0}, "on_each_pair's_order": {"agree": 2, "disagree": 0, "too_close_to_tell": 1}}, "HSE06-D3(BJ) against r²SCAN+rVV10": {"on_each_member's_sign": {"agree": 3, "disagree": 0}, "on_each_pair's_order": {"agree": 3, "disagree": 0}, "mean_difference": -0.0633, "mean_absolute_difference_as_percent_of_the_mean_size": 3.9, "mean_absolute_difference_in_changes_between_members_as_percent_of_their_mean_size": 16.7}, "rev-vdW-DF2 against r²SCAN+rVV10": {"on_each_member's_sign": {"agree": 3, "disagree": 0}, "on_each_pair's_order": {"agree": 2, "disagree": 0, "too_close_to_tell": 1}, "mean_difference": -0.08, "mean_absolute_difference_as_percent_of_the_mean_size": 5.0, "mean_absolute_difference_in_changes_between_members_as_percent_of_their_mean_size": 13.0}, "ωB97M-V against r²SCAN+rVV10": {"on_each_member's_sign": {"agree": 3, "disagree": 0}, "on_each_pair's_order": {"agree": 2, "disagree": 0, "too_close_to_tell": 1}, "mean_difference": 0.0667, "mean_absolute_difference_as_percent_of_the_mean_size": 4.1, "mean_absolute_difference_in_changes_between_members_as_percent_of_their_mean_size": 16.7}, "CCSD(T) on a cluster against r²SCAN+rVV10": {"on_each_member's_sign": {"agree": 3, "disagree": 0}, "on_each_pair's_order": {"agree": 3, "disagree": 0}, "mean_difference": 0.15, "mean_absolute_difference_as_percent_of_the_mean_size": 9.3, "mean_absolute_difference_in_changes_between_members_as_percent_of_their_mean_size": 13.0}, "RPBE against r²SCAN+rVV10": {"on_each_member's_sign": {"agree": 3, "disagree": 0}, "on_each_pair's_order": {"agree": 3, "disagree": 0}, "mean_difference": 0.58, "mean_absolute_difference_as_percent_of_the_mean_size": 36.0, "mean_absolute_difference_in_changes_between_members_as_percent_of_their_mean_size": 55.6}}}, {"quantity": "the adsorption energy, in eV", "methods_and_checks": ["Plane-wave PAW DFT on slabs in the DFT code, with no zero-point terms. A learned potential proposed the structures, r²SCAN+rVV10 converged them, and any other method is a single point on those. This sort of step hasn't been checked against measurements. Where 17 of our saddles' energies from the gas were set against experiments, mostly for small molecules on silicon and metals, r²SCAN+rVV10 was off by 0.38 eV on average (70% of their mean size), and too low in 16. On the same structures the error was 0.30 eV (55%) in rev-vdW-DF2, 0.28 eV (51%) in RPBE. RPBE has no dispersion term, so can put a state that dispersion binds, as it does a large adsorbed molecule, far too high. The methods' agreement is therefore also counted without it. A value “on a cluster” is a hybrid's on the slab, corrected to the named method on a cluster that is cut from it, and so isn't independent of that hybrid's."], "members": [{"member": "GeH₄(g) + Cl* → H* + GeH₃Cl(g)", "r²SCAN+rVV10": -0.11, "CCSD(T) on a cluster": -0.14, "HSE06-D3(BJ)": -0.17, "rev-vdW-DF2": -0.11, "RPBE": 0.11, "ωB97M-V": -0.14}, {"member": "H₂(g) + Cl* → H* + HCl(g)", "r²SCAN+rVV10": -0.03, "CCSD(T) on a cluster": -0.04, "HSE06-D3(BJ)": -0.05, "rev-vdW-DF2": -0.04, "RPBE": 0.01, "ωB97M-V": -0.04}, {"member": "SiH₄(g) + Cl* → H* + SiH₃Cl(g)", "note": "Its own record lists a doubt.", "r²SCAN+rVV10": -0.13, "CCSD(T) on a cluster": -0.15, "HSE06-D3(BJ)": -0.18, "rev-vdW-DF2": -0.13, "RPBE": 0.08, "ωB97M-V": -0.15}], "agreement": {"margin": 0.03, "all methods but CCSD(T) on a cluster and RPBE": {"on_each_member's_sign": {"agree": 2, "disagree": 0, "too_close_to_tell": 1}, "on_each_pair's_order": {"agree": 2, "disagree": 0, "too_close_to_tell": 1}}, "all methods": {"on_each_member's_sign": {"agree": 0, "disagree": 2, "too_close_to_tell": 1}, "on_each_pair's_order": {"agree": 0, "disagree": 2, "too_close_to_tell": 1}}, "HSE06-D3(BJ) against r²SCAN+rVV10": {"on_each_member's_sign": {"agree": 2, "disagree": 0, "too_close_to_tell": 1}, "on_each_pair's_order": {"agree": 2, "disagree": 0, "too_close_to_tell": 1}, "mean_difference": -0.0433, "mean_absolute_difference_as_percent_of_the_mean_size": 48.1, "mean_absolute_difference_in_changes_between_members_as_percent_of_their_mean_size": 40.0}, "rev-vdW-DF2 against r²SCAN+rVV10": {"on_each_member's_sign": {"agree": 2, "disagree": 0, "too_close_to_tell": 1}, "on_each_pair's_order": {"agree": 2, "disagree": 0, "too_close_to_tell": 1}, "mean_difference": -0.00333, "mean_absolute_difference_as_percent_of_the_mean_size": 3.7, "mean_absolute_difference_in_changes_between_members_as_percent_of_their_mean_size": 10.0}, "ωB97M-V against r²SCAN+rVV10": {"on_each_member's_sign": {"agree": 2, "disagree": 0, "too_close_to_tell": 1}, "on_each_pair's_order": {"agree": 2, "disagree": 0, "too_close_to_tell": 1}, "mean_difference": -0.02, "mean_absolute_difference_as_percent_of_the_mean_size": 22.2, "mean_absolute_difference_in_changes_between_members_as_percent_of_their_mean_size": 20.0}, "CCSD(T) on a cluster against r²SCAN+rVV10": {"on_each_member's_sign": {"agree": 2, "disagree": 0, "too_close_to_tell": 1}, "on_each_pair's_order": {"agree": 2, "disagree": 0, "too_close_to_tell": 1}, "mean_difference": -0.02, "mean_absolute_difference_as_percent_of_the_mean_size": 22.2, "mean_absolute_difference_in_changes_between_members_as_percent_of_their_mean_size": 20.0}, "RPBE against r²SCAN+rVV10": {"on_each_member's_sign": {"agree": 0, "disagree": 2, "too_close_to_tell": 1}, "on_each_pair's_order": {"agree": 0, "disagree": 2, "too_close_to_tell": 1}, "mean_difference": 0.157, "mean_absolute_difference_as_percent_of_the_mean_size": 174.1, "mean_absolute_difference_in_changes_between_members_as_percent_of_their_mean_size": 180.0}}}, {"quantity": "the reaction energy, in eV", "methods_and_checks": ["Plane-wave PAW DFT on slabs in the DFT code, with no zero-point terms. A learned potential proposed the structures, r²SCAN+rVV10 converged them, and any other method is a single point on those. This sort of step hasn't been checked against measurements. Where 17 of our saddles' energies from the gas were set against experiments, mostly for small molecules on silicon and metals, r²SCAN+rVV10 was off by 0.38 eV on average (70% of their mean size), and too low in 16. On the same structures the error was 0.30 eV (55%) in rev-vdW-DF2, 0.28 eV (51%) in RPBE. RPBE has no dispersion term, so can put a state that dispersion binds, as it does a large adsorbed molecule, far too high. The methods' agreement is therefore also counted without it. A value “on a cluster” is a hybrid's on the slab, corrected to the named method on a cluster that is cut from it, and so isn't independent of that hybrid's."], "members": [{"member": "GeH₄(g) + Cl* → H* + GeH₃Cl(g)", "r²SCAN+rVV10": 0.25, "CCSD(T) on a cluster": 0.24, "HSE06-D3(BJ)": 0.27, "rev-vdW-DF2": 0.24, "RPBE": 0.03, "ωB97M-V": 0.24}, {"member": "H₂(g) + Cl* → H* + HCl(g)", "r²SCAN+rVV10": 0.77, "CCSD(T) on a cluster": 0.7, "HSE06-D3(BJ)": 0.74, "rev-vdW-DF2": 0.76, "RPBE": 0.49, "ωB97M-V": 0.72}, {"member": "SiH₄(g) + Cl* → H* + SiH₃Cl(g)", "note": "Its own record lists a doubt.", "r²SCAN+rVV10": -0.02, "CCSD(T) on a cluster": -0.03, "HSE06-D3(BJ)": 0.03, "rev-vdW-DF2": 0.01, "RPBE": -0.19, "ωB97M-V": -0.02}], "agreement": {"margin": 0.03, "all methods but CCSD(T) on a cluster and RPBE": {"on_each_member's_sign": {"agree": 2, "disagree": 0, "too_close_to_tell": 1}, "on_each_pair's_order": {"agree": 3, "disagree": 0}}, "all methods": {"on_each_member's_sign": {"agree": 1, "disagree": 0, "too_close_to_tell": 2}, "on_each_pair's_order": {"agree": 3, "disagree": 0}}, "HSE06-D3(BJ) against r²SCAN+rVV10": {"on_each_member's_sign": {"agree": 2, "disagree": 0, "too_close_to_tell": 1}, "on_each_pair's_order": {"agree": 3, "disagree": 0}, "mean_difference": 0.0133, "mean_absolute_difference_as_percent_of_the_mean_size": 9.6, "mean_absolute_difference_in_changes_between_members_as_percent_of_their_mean_size": 10.1}, "rev-vdW-DF2 against r²SCAN+rVV10": {"on_each_member's_sign": {"agree": 2, "disagree": 0, "too_close_to_tell": 1}, "on_each_pair's_order": {"agree": 3, "disagree": 0}, "mean_difference": 0.00333, "mean_absolute_difference_as_percent_of_the_mean_size": 4.8, "mean_absolute_difference_in_changes_between_members_as_percent_of_their_mean_size": 5.1}, "ωB97M-V against r²SCAN+rVV10": {"on_each_member's_sign": {"agree": 2, "disagree": 0, "too_close_to_tell": 1}, "on_each_pair's_order": {"agree": 3, "disagree": 0}, "mean_difference": -0.02, "mean_absolute_difference_as_percent_of_the_mean_size": 5.8, "mean_absolute_difference_in_changes_between_members_as_percent_of_their_mean_size": 6.3}, "CCSD(T) on a cluster against r²SCAN+rVV10": {"on_each_member's_sign": {"agree": 2, "disagree": 0, "too_close_to_tell": 1}, "on_each_pair's_order": {"agree": 3, "disagree": 0}, "mean_difference": -0.03, "mean_absolute_difference_as_percent_of_the_mean_size": 8.7, "mean_absolute_difference_in_changes_between_members_as_percent_of_their_mean_size": 7.6}, "RPBE against r²SCAN+rVV10": {"on_each_member's_sign": {"agree": 1, "disagree": 0, "too_close_to_tell": 2}, "on_each_pair's_order": {"agree": 3, "disagree": 0}, "mean_difference": -0.223, "mean_absolute_difference_as_percent_of_the_mean_size": 64.4, "mean_absolute_difference_in_changes_between_members_as_percent_of_their_mean_size": 13.9}}}]}